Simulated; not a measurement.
{"formula": "Pd5BiSe2", "space_group": "I4/mmm", "property": "Bader charges", "method": {"name": "r²SCAN+rVV10, with Bader's analysis of the density", "program": "our DFT code", "known_error": "In our tests on over 100 crystals, our DFT code's and VASP's mean charges of an element differed by 0.01 e in the median, and by about 0.3 e at most, in perchlorates, where our DFT code's match a calculation with all the electrons."}, "notes": ["Sites are numbered by element in the order of the structure's list, and are given only where an element's atoms differ by 0.05 e or more.", "A Bader charge is not an oxidation state: in a salt it's usually smaller, and in an alloy it also counts how the atoms share the space.", "Our own script averages the atoms' charges, and gives any maximum of the density on a bond between two like atoms of a non-metal or metalloid to those atoms.", "Electrons between the atoms, as in an electride, count as an atom's unless the density has a maximum there.", "The values leave out spin–orbit coupling."], "values": {"mean_charges_e": {"Pd": -0.08, "Bi": 0.7, "Se": -0.15}, "charges_of_unlike_sites_e": {"Pd1": -0.21, "Pd2": -0.05}, "mean_basin_volumes_Å3": {"Pd": 17.3, "Bi": 18.6, "Se": 23.0}}, "structure": {"cell": {"a": 4.156, "c": 17.488}, "sites": [["Pd", "2a", 0, 0, 0], ["Pd", "8g", 0, 0.5, 0.1131], ["Bi", "2b", 0, 0, 0.5], ["Se", "4e", 0, 0, 0.1898]], "relaxed_in": "r²SCAN+rVV10", "starting_structure": "a calculated one from the Alexandria database"}, "ground_state": {"method": "r²SCAN+rVV10", "program": "our DFT code", "energy_above_hull_meV_per_atom": 49, "magnetic_order": "none"}, "run_times": {"this_property": ["Our DFT code, r²SCAN+rVV10 single point with Bader charges (8 atoms, 576 k-points): 21 s on 4 vCPUs (AMD EPYC)."]}}